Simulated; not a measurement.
{"formula": "LaSe2", "space_group": "P2_1/c", "property": "point defect", "of": {"defect": "S on Se's site", "site": ["Se", "4e", 0.1344, 0.7418, 0.1253]}, "method": {"name": "HSE06 supercell at one k-point, with the atoms held where r²SCAN+rVV10 left them after a search in PBEsol, and corrected for its size", "program": "VASP 6.6.1, with our DFT code for the band gap and the permittivities, and pydefect 0.10.1 for the correction", "known_error": "This sort of defect wasn't checked systematically, but donors' levels deeper than 0.1 eV were 0.3 eV from measured ones on average, and anion vacancies' 0.5 eV."}, "notes": ["Charges from +2 to −2 were calculated, in a supercell of 48 atoms whose images lie 12.0 Å apart. There, at one mean-value k-point, away from Γ, VASP relaxed 15 defect structures with PBEsol, and then, with r²SCAN+rVV10, the best at each charge that the defect held. A relaxation stops, often at its first step in the second functional, once it is predicted to gain under 4 meV more in the first or 8 meV in the second, and that gain is counted. One that runs out of steps may have up to 50 meV left. The size correction (after Kumagai and Oba) uses a static permittivity of 17 to 41 by axis. Of two sites it is on the one that is lowest at a charge of 0, by 0.20 eV in PBEsol. Its other charges were started only there, and on another site its levels may differ.", "VASP then ran HSE06 on one of the defect's structures and on the perfect cell, with the atoms held. Those are the states that were stable in r²SCAN or might become so, and the hybrid hasn't tested any other charge. The valence-band top is the perfect cell's highest level, moved by r²SCAN's step from its k-point to the true top, and the gap of 0.7 eV is HSE06's by our DFT code.", "An electron that might trap itself beside it wasn't sought. Only the nearest neighbours are listed, so longer bonds may be left out."], "caution": "Some of these results are doubtful; see the notes after them.", "structure": {"cell": {"a": 8.585, "b": 4.262, "c": 8.516, "beta": 90.16}, "sites": [["La", "4e", 0.2236, 0.2211, 0.3727], ["Se", "4e", 0.1344, 0.7418, 0.1253], ["Se", "4e", 0.4978, 0.6762, 0.384]], "relaxed_in": "r²SCAN+rVV10", "starting_structure": "a calculated one from the Materials Project"}, "values": {"host_band_gap_eV": 0.68, "stable_charges": [0], "transition_levels": []}, "ground_state": {"method": "r²SCAN+rVV10", "program": "our DFT code", "energy_above_hull_meV_per_atom": 0, "magnetic_order": "none"}, "notes_on_the_results": {"notes": ["The defect is neutral at every Fermi level, with no level found in the gap. No positive state was found to be stable in the gap. No negative state was found to be stable in the gap.", "Counting from the valence-band top, the study from r²SCAN+rVV10's energies, in the same gap, has no level in the gap.", "At a charge of 0, it has 5 La at 2.96 to 3.22 Å and 1 Se at 3.66 Å, where Se had 5 La at 3.02 to 3.23 Å and 1 Se at 3.66 Å.", "Much of the conduction-band bottom lies on La, whose 4f levels r²SCAN+rVV10 misplaces, so the defect's levels are less sure than usual.", "The remaining notes are on the crystal's structure and ground state.", "In r²SCAN+rVV10, a gap as narrow as this crystal's is often half the real one, or less."]}, "run_times": {"this_property": ["Our DFT code, r²SCAN single point, 2 runs (12 atoms): 10 s (36 k-points) and 18 s (108 k-points) on 4 vCPUs (AMD EPYC).", "Our DFT code, r²SCAN single point with band energies (12 atoms, 72 k-points, bands at 147 k-points): 20 s on 16 vCPUs (AMD EPYC).", "Our DFT code, r²SCAN single point with band energies, 3 runs (12 atoms, 72 k-points): from 13 s (bands at 4 k-points) to 19 s (bands at 31 k-points) on 4 vCPUs (AMD EPYC), summing to 49 s.", "Our DFT code, HSE06 single point with band energies (12 atoms, 72 k-points, bands at 2 k-points): 6.6 min on 16 vCPUs (AMD EPYC).", "Our DFT code, r²SCAN DFPT Γ-point phonons, permittivity and Born charges with their ground state (12 atoms, 72 k-points, 270-point k-mesh for the density and further k-points of its own for the field's response): 4.4 min on 16 vCPUs (AMD EPYC).", "pydefect, finite-size charge corrections, 14 runs: 2 to 3 s each on 4 vCPUs (AMD EPYC), summing to 30 s.", "Its runs, timed or not, include those on the perfect crystal, and the semilocal search for the defect's structures."]}}